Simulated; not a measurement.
{"formula": "Sc2MgZn8", "space_group": "Immm", "property": "Bader charges", "method": {"name": "r²SCAN, with Bader's analysis of the density", "program": "our DFT code", "known_error": "In our tests on over 100 crystals, our DFT code's and VASP's mean charges of an element differed by 0.01 e in the median, and by about 0.3 e at most, in perchlorates, where our DFT code's match a calculation with all the electrons."}, "notes": ["Sites are numbered by element in the order of the structure's list, and are given only where an element's atoms differ by 0.05 e or more.", "A Bader charge is not an oxidation state: in a salt it's usually smaller, and in an alloy it also counts how the atoms share the space.", "Our own script averages the atoms' charges, and gives any maximum of the density on a bond between two like atoms of a non-metal or metalloid to those atoms.", "Electrons between the atoms, as in an electride, count as an atom's unless the density has a maximum there."], "values": {"mean_charges_e": {"Sc": 1.47, "Mg": 1.57, "Zn": -0.56}, "charges_of_unlike_sites_e": {"Zn1": -0.57, "Zn2": -0.79, "Zn3": -0.45}, "mean_basin_volumes_Å3": {"Sc": 11.5, "Mg": 7.2, "Zn": 19.0}}, "structure": {"cell": {"a": 4.631, "b": 5.581, "c": 14.113}, "sites": [["Sc", "4i", 0, 0, 0.3097], ["Mg", "2b", 0, 0.5, 0.5], ["Zn", "4f", 0.2507, 0.5, 0], ["Zn", "4j", 0.5, 0, 0.1963], ["Zn", "8l", 0, 0.2301, 0.1297]], "relaxed_in": "r²SCAN", "starting_structure": "a calculated one from the Alexandria database"}, "ground_state": {"method": "r²SCAN", "program": "our DFT code", "energy_above_hull_meV_per_atom": 102, "magnetic_order": "none"}, "run_times": {"this_property": ["Our DFT code, r²SCAN single point with Bader charges (11 atoms, 480 k-points): 82 s on 4 vCPUs (Intel Xeon)."]}}